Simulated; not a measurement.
{"formula": "Eu5O4(SeO3)2I3", "space_group": "C2/m", "property": "Mössbauer parameters", "of": {"nucleus": "151Eu"}, "method": {"name": "r²SCAN", "program": "dft", "known_error": "In our tests its isomer shifts missed 26 measured ones by 1.3 mm/s on average, of a range of 14."}, "notes": ["The parameters are for atoms at rest. Velocities are for the γ ray of 21.54 keV. The coupling is eQVzz, for the ground level's tabulated quadrupole moment Q of +903 mb (Stone, IAEA, INDC(NDS)-0833, 2021). A site's number counts its element's sites in the structure's order.", "The isomer shift is against EuF₃, from the density at the nucleus by a straight line that is fitted to the measured shifts of 26 sites. It spreads the shifts of Eu(II) about half as widely again as they are measured. For Eu(III) it has held only in oxides and a fluoride. Beside Cl and Br, r²SCAN left that ion partly divalent, and its shift 4 mm/s too low. We haven't compared this nucleus's calculated couplings with measured ones.", "Spin–orbit coupling is left out, which can move the gradients at and beside Eu and I. In our tests it moved some heavy elements' by next to nothing, and Bi's in Bi₂Se₃ by over half.", "The gradients are those of the magnetic state, whose order, uneven filling of the orbitals or slight distortion can give a site a gradient or an asymmetry that the structure's symmetry forbids.", "In a metal, Eu that is really trivalent or of intermediate valence can come out too nearly divalent, with a shift that is several mm/s too low.", "The remaining notes are on the crystal's structure and ground state.", "r²SCAN can make the volume of a compound of divalent Eu 5% too small. It also binds trivalent Eu too weakly, by about 0.6 eV for each Eu atom beyond its usual error, in our test against measurement.", "r²SCAN can choose the wrong magnetic order in a metal."], "caution": "The crystal's structure or ground state is in some doubt; see the notes after the results.", "structure": {"cell": {"a": 12.669, "b": 5.546, "c": 11.007, "beta": 94.42}, "sites": [["Eu", "2a", 0, 0, 0], ["Eu", "4i", 0.2959, 0, 0.0952], ["Eu", "4i", 0.3841, 0, 0.7878], ["Se", "4i", 0.0758, 0, 0.7207], ["I", "2d", 0, 0.5, 0.5], ["I", "4i", 0.1986, 0, 0.3698], ["O", "4i", 0.2034, 0, 0.7728], ["O", "8j", 0.0379, 0.2364, 0.8108], ["O", "8j", 0.1475, 0.2509, 0.0533]], "relaxed_in": "r²SCAN", "starting_structure": "a guess, made by putting other elements into another crystal's structure, and relaxing or resizing it with learned potentials"}, "values": {"sites": {"Eu1": {"isomer_shift_mm_per_s": 0.1, "quadrupole_coupling_mm_per_s": null}, "Eu2": {"isomer_shift_mm_per_s": -0.3, "quadrupole_coupling_mm_per_s": null}, "Eu3": {"isomer_shift_mm_per_s": -1.0, "quadrupole_coupling_mm_per_s": null}}, "mean_isomer_shift_mm_per_s": -0.5}, "ground_state": {"method": "r²SCAN", "program": "dft", "energy_above_hull_meV_per_atom": 0, "magnetic_order": "ferromagnetic", "kind_of_order_is_decided_in_this_method": false}, "notes_on_the_results": {"notes": ["At Eu1 the calculation gives a quadrupole coupling eQVzz of −16.37 mm/s, from Vzz = −13.0 at 36° to its shortest bond (to O) and η = 0.17, with Vzz in 10²¹ V/m².", "At Eu2 the calculation gives a quadrupole coupling eQVzz of +12.00 mm/s, from Vzz = +9.55 at 57° to its shortest bond (to O) and η = 0.65, with Vzz in 10²¹ V/m².", "At Eu3 the calculation gives a quadrupole coupling eQVzz of −20.42 mm/s, from Vzz = −16.2 at 17° to its shortest bond (to O) and η = 0.77, with Vzz in 10²¹ V/m².", "No quadrupole coupling is given as a value, since the f shell isn't half full, and this calculation can't be relied on for which of its orbitals are filled.", "No hyperfine field is given, since in our tests at Eu and Gd its contact part was 3 to 8 times the whole measured field.", "The remaining notes are on the crystal's structure and ground state.", "Its Eu has a moment of about 6 μB, which marks it as trivalent, or nearly so. The real trivalent ion has no moment in its ground state, since its orbital moment, which is left out here, cancels its spin. r²SCAN also puts its one empty majority-spin 4f level at or just above the Fermi level, which closes any real gap or makes it far too narrow.", "The magnetic order is undecided, since the lowest states are too close to rank with confidence.", "r²SCAN puts europium's filled 4f states too high, which often closes a gap, and then makes its magnetic order unreliable. In that functional the crystal's electrons nearly fill whole bands, so the real one may well be a semiconductor.", "Spin–orbit coupling takes the ground state's density of states at the Fermi level from 0.55 to 0.74 per eV per atom. So large a change may come from a sharp peak, and is then unreliable."]}, "run_times": {"this_property": ["r²SCAN single point with electric field gradients, 2 runs (20 atoms, spin-polarised): 5.9 min (240 k-points) and 8.0 min (480 k-points) on 16 vCPUs (Intel Xeon)."]}}